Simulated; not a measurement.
{"formula": "CaLu2O4", "space_group": "Pnma", "property": "Seebeck coefficient against doping and temperature", "of": {"carriers": "holes"}, "method": {"name": "Boltzmann equation at a constant relaxation time, on r²SCAN's bands with spin–orbit coupling", "program": "The DFT code and BoltzTraP2 26.3.1", "known_error": "In our only tests with gaps over 1 eV in r²SCAN, on three oxides and TiCoSb, whose gaps reach 2.2 eV, it fell short of all 14 measured coefficients, typically by a third. Our checks add no k-points between the lines that a note describes, so a value can occasionally be off by several times what they show, above all where many bands cross near an edge, as in a supercell."}, "notes": ["r²SCAN puts lutetium's filled 4f level too high, which may make the holes too heavy. In our tests on 66 wide-gap oxides of Lu, their conductivity mass in r²SCAN was typically 1.5 times that on HSE06's bands, and in 20 it was over twice that.", "Each mass is that of one parabolic band with as many holes and the same conductivity or Seebeck coefficient.", "The values without an axis are for grains of all orientations side by side.", "While one sign of carrier conducts, the coefficient depends on how the relaxation time changes with energy, and not on its length. The second set of values has scattering in proportion to the density of states, which in doped crystals missed measurements by more, nearly always falling short, and sometimes had the wrong sign.", "Doping only moves the Fermi level in the static crystal's bands, which is crude at 10²¹ per cm³. Phonon drag and polarons are left out, and whether the crystal can be so doped or so heated isn't calculated.", "The remaining notes are on the crystal's structure and ground state.", "The gap in r²SCAN is typically 20 to 30% too narrow, by our tests."], "caution": "Some of these results are doubtful; see the notes after them.", "structure": {"cell": {"a": 9.692, "b": 3.285, "c": 11.549}, "sites": [["Ca", "4c", 0.2454, 0.25, 0.1489], ["Lu", "4c", 0.0769, 0.25, 0.8895], ["Lu", "4c", 0.0786, 0.25, 0.3876], ["O", "4c", 0.0781, 0.25, 0.5801], ["O", "4c", 0.2866, 0.25, 0.8185], ["O", "4c", 0.3685, 0.25, 0.5214], ["O", "4c", 0.491, 0.25, 0.2858]], "relaxed_in": "r²SCAN", "starting_structure": "a measured one from the Crystallography Open Database"}, "values": {"net_doping_per_cm3": [1e+18, 1e+19, 1e+20, 1e+21], "seebeck_coefficient_microvolt_per_K": {"300 K": [642, 445, 257, 104], "600 K": [754, 555, 359, 176], "900 K": [812, 614, 417, 226]}, "seebeck_coefficient_with_scattering_by_density_of_states_microvolt_per_K": {"300 K": [549, 352, 165, 44], "600 K": [670, 472, 277, 106], "900 K": [737, 538, 341, 155]}, "seebeck_coefficient_by_axis_microvolt_per_K": {"a": {"300 K": [606, 408, 219, 71], "600 K": [715, 517, 321, 143], "900 K": [778, 579, 382, 194]}, "b": {"300 K": [685, 488, 299, 138], "600 K": [790, 592, 395, 205], "900 K": [839, 641, 443, 248]}, "c": {"300 K": [632, 434, 244, 72], "600 K": [720, 522, 325, 137], "900 K": [776, 578, 380, 189]}}, "conductivity_over_relaxation_time_1e18_per_ohm_m_s": {"300 K": [0.0071, 0.071, 0.67, 4.8], "600 K": [0.0045, 0.045, 0.44, 3.8], "900 K": [0.0033, 0.033, 0.33, 3.0]}, "conductivity_over_relaxation_time_by_axis_1e18_per_ohm_m_s": {"a": {"300 K": [0.0068, 0.067, 0.6, 3.1], "600 K": [0.0031, 0.031, 0.3, 2.2], "900 K": [0.0019, 0.019, 0.19, 1.6]}, "b": {"300 K": [0.0075, 0.075, 0.74, 7.2], "600 K": [0.0066, 0.066, 0.66, 6.3], "900 K": [0.0057, 0.056, 0.56, 5.4]}, "c": {"300 K": [0.007, 0.07, 0.66, 4.2], "600 K": [0.0037, 0.037, 0.36, 2.7], "900 K": [0.0023, 0.023, 0.23, 1.9]}}, "fermi_level_below_the_valence_band_top_eV": {"300 K": [-0.13, -0.07, 0.0, 0.08], "600 K": [-0.33, -0.21, -0.09, 0.05], "900 K": [-0.56, -0.38, -0.2, -0.01]}, "conductivity_mass_in_electron_masses": {"300 K": [4.0, 4.0, 4.2, 5.8], "600 K": [6.3, 6.3, 6.4, 7.5], "900 K": [8.6, 8.6, 8.7, 9.5]}, "seebeck_mass_in_electron_masses": {"300 K": [3.2, 3.2, 3.3, 3.8], "600 K": [3.7, 3.7, 3.8, 3.9], "900 K": [3.9, 3.9, 3.9, 4.0]}, "highest_power_factor_over_relaxation_time_1e10_W_per_m_K2_s": {"300 K": 6.0, "600 K": 12, "900 K": 15}, "doping_at_that_power_factor_per_cm3": {"300 K": 5e+20, "600 K": 1e+21, "900 K": 1e+21}, "seebeck_coefficient_at_that_power_factor_microvolt_per_K": {"300 K": 148, "600 K": 176, "900 K": 226}, "gap_of_these_bands_eV": 3.84}, "ground_state": {"method": "r²SCAN", "program": "dft", "energy_above_hull_meV_per_atom": 32, "magnetic_order": "none"}, "notes_on_the_results": {"notes": ["The bands have a gap of 3.84 eV, against a gap of 4.04 eV without spin–orbit coupling.", "Within 0.3 eV of their top, the valence bands have maxima at Γ (one valley), at the zone-boundary point k = (0.5, 0, 0) (one valley, 0.07 eV lower), at Γ (one valley, 0.12 eV lower), at a point near k = (0, 0, 0.28) (2 valleys, 0.21 eV lower) and further off at other points. Here k is in the reciprocal axes of the conventional cell. Valleys with a barrier of under 15 meV between them count as one. Where two bands cross, the interpolation can make the crossing look like a valley.", "The sums count the calculated bands' states within 1.2 eV of the band edges, with BoltzTraP2's limit on the Fermi function's argument (fd._FD_XMAX) set to 60. For the second set, our script finds the mean squared velocity at each energy in bins of 0.005 meV, on up to eight randomly shifted k-meshes.", "BoltzTraP2 interpolated the bands from 423 k-points that symmetry leaves distinct, and misses further points near the edges by about 1 meV. The crystal's lattice planes lie up to 11.5 Å apart, so each k-point near a band edge was put on a line of 16 across the zone, at right angles to those planes. As a check, the sums were repeated with lines of half as many, and with a Fourier series that is smoother from one line to the next, each time with other random shifts. That changes the given tables of Seebeck coefficients and conductivities by 2% or less, with a coefficient's size taken as at least 86 μV/K and at most 500.", "The highest power factor is sought among the dopings of 10¹⁷ to 10²¹ per cm³ that give the coefficient the carriers' own sign, and leave the Fermi level within 0.5 eV of the gap. At 600 and 900 K it is still rising at one of those limits."]}, "run_times": {"this_property": ["r²SCAN+SOC single point with band energies, 6 runs (28 atoms, 24 k-points): from 67 s (bands at 30 k-points) to 6.2 min (bands at 111 k-points) on 16 vCPUs, summing to 21 min.", "BoltzTraP2, band interpolation and Boltzmann transport, 3 runs (28 atoms, 35 bands): from 33 s (229 irreducible k-points) to 41 s (423 irreducible k-points) on 4 vCPUs (AMD EPYC), summing to 1.9 min.", "BoltzTraP2, band interpolation and search for valleys (28 atoms, 35 bands, 98 irreducible k-points): 2 s on 4 vCPUs (Intel Xeon).", "Together these used 5.8 vCPU-hours."]}}